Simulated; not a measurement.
{"fragment": "CH3C(CH)N", "formula": "C3H4N", "face": "Co(0001)", "about": "Part of a network of reactions for the thermal atomic layer deposition of Co on itself. The slab was cut from the crystal at rev-vdW-DF2's lattice (a = 2.478, c = 4.003 Å), and is 6.0 Å thick, with its lowest 50% of atoms held. It's a magnet in rev-vdW-DF2, with up to 1.7 μB on an atom, and the learned potentials that proposed its structures take no spin. In rev-vdW-DF2's tests of this slab with Cl, CO and an adatom, a finer k-mesh than the energies' moved an energy of adsorption by up to 0.02 eV (1.2%), a wider cell (where the site was the same) by 0.01 eV (0.7%), and more held layers by 0.02 eV (0.9%), where the percentages are of those energies' mean size. r²SCAN+rVV10 makes the clean slab a stronger magnet than rev-vdW-DF2 does (1.80 μB an atom against 1.67), and can stand apart on it: counted from CH₄ and H₂, it puts a C atom 0.67 eV higher, against at most 0.13 on the pure metals without spin.", "method": "Plane-wave PAW DFT. rev-vdW-DF2 made the structures and vibrations, from starts that learned potentials proposed, and r²SCAN+rVV10, optB88-vdW and RPBE are single points on those structures. optB88-vdW is close kin to rev-vdW-DF2, so their agreement shows little, and RPBE has no dispersion, so it binds large fragments too weakly. A star marks what is adsorbed. Each fragment is alone in its cell on a clean face, where a film that grows is crowded and rough. Energies are electronic, with no zero-point energy unless they say so. The slab is Co64, with its lowest 32 atoms held, in a cell of 0.85 nm² by 22.5 Å, with a dipole correction. Its k-mesh is 2×2 shifted for structures and 3×3 shifted for energies, which are extrapolated from a Gaussian smearing of 0.2 eV. Each energy had a search for lower electronic states. rev-vdW-DF2's also tested for a magnet, and the other methods have spin only where it found one. Free molecules and solids were relaxed in rev-vdW-DF2 too, in cells and meshes of their own, and each method has one cutoff for them and the slab. Atoms count as bonded within 1.22 times the sum of their covalent radii plus 0.1 Å, and hollows of different stacking aren't told apart. Wavenumbers are with the slab held still, so by the reduced mass the stretch of a bond to one of its atoms is too low, by up to about half where that atom is much the lighter.", "search": "The learned potential PET-MAD relaxed 112 starts, which were made by docking it at random sites. It then tried 64 changes to the lowest. Another learned potential relaxed 144 more starts. DFT relaxed 4 of the proposed structures.", "known_errors": ["Against 9 binding energies of H, O and small molecules on Ru, Rh and Ir, derived from measurements, the mean absolute error was 0.33 eV (29% of the mean size) in rev-vdW-DF2, 0.49 (43%) in r²SCAN+rVV10, 0.33 (29%) in optB88-vdW and 0.29 (25%) in RPBE. In rev-vdW-DF2, all of them were too strong. RPBE's error is mostly that of NH₃ and two alkanes, which it binds too weakly or not at all. In rev-vdW-DF2, 7 differences between them of over 0.2 eV (0.61 on average) were 25% off, and 100% had the right sign. So rev-vdW-DF2 missed our pass mark (0.2 eV and 25%, with differences under 50% off and 85% right in sign). Trends between faces are barely tested. No measured case had a halogen, a precursor or a large ligand, or was on Mo or a compound.", "A random 75 early fragments were searched again, about three times as hard and from another seed. In rev-vdW-DF2 that found a state over 0.1 eV lower (3% of a mean formation energy) in 6 of them, by at most 0.8 eV. The larger ones among them had had about 50 to 65 starts on PET-MAD, where later ones have 112."], "first_starts_that_became_something_else_on_PET-MAD": {"CH3C(C)NH*": 1}, "formation_energy_eV": {"reaction": "3 CH4(g) + NH3(g) → CH3C(CH)N* + 5.5 H2(g)", "rev-vdW-DF2": 2.71, "r²SCAN+rVV10": 3.21, "optB88-vdW": 2.75, "RPBE": 4.33, "range": "1.62 eV, 50% of their mean size (0.50 eV without RPBE)", "signs": "agree"}, "in_rev-vdW-DF2": {"bonded": "C to 3 Co; C to 1 Co; N to 3 Co", "bonds_to_the_slab_Å": {"C1–Co(s)": [1.94, 2.06, 2.19], "C3–Co(s)": [2.06], "N8–Co(s)": [1.85, 1.88, 1.96]}, "own_bonds_Å": {"C1–H2": 1.11, "C1–C3": 1.44, "C3–C4": 1.5, "C4–H5": 1.1, "C4–H6": 1.1, "C4–H7": 1.1, "C3–N8": 1.38}, "bader_charge_e": -0.99, "bader_charges_e": {"C1": -0.41, "H2": 0.04, "C3": 0.36, "C4": 0.03, "H5": 0.03, "H6": 0.02, "H7": 0.03, "N8": -1.08}, "work_function_eV": {"clean": 5.21, "with_it": 4.48}, "d_band_centre_of_the_bonded_atoms_when_clean_eV": -1.39, "moment_of_the_cell_μB": {"clean": 106.89, "with_it": 104.62}, "largest_move_of_a_slab_atom_Å": 0.12, "wavenumbers_cm-1": "111 127 162 238 298 330 376 491 544 590 703 859 958 1000 1044 1212 1294 1348 1417 1424 2849 2939 3000 3034", "poses_and_their_eV_above_it_on_the_structures_mesh": [["C to 3 Co; C to 1 Co; N to 3 Co", 0.0], ["C to 3 Co; C to 1 Co; N to 3 Co", 0.09], ["C to 3 Co; N to 3 Co", 0.3], ["C to 3 Co; N to 3 Co", 0.42]], "structure_Å": "C1 0.00 0.00 1.50; H2 -0.85 -0.32 2.14; C3 1.28 -0.41 2.00; C4 1.49 -1.22 3.25; H5 2.33 -1.93 3.11; H6 0.58 -1.78 3.52; H7 1.75 -0.55 4.08; N8 2.36 -0.07 1.22; Co(s) -1.37 -0.88 0.04; Co(s) 1.08 -0.96 0.03; Co(s) -0.14 1.31 0.07; Co(s) 3.63 -0.90 0.11; Co(s) 2.36 1.34 0.02"}, "run_times": ["a search for a fragment's poses with the learned potential PET-MAD (72 atoms): 357 s on 16 vCPUs (AMD EPYC).", "relaxations with a learned potential, and not DFT (72 atoms): 29 s on one shared H100.", "rev-vdW-DF2 relaxation of a slab, 5 runs (64 to 72 atoms): 82 to 768 s each on 16 vCPUs (AMD EPYC, Intel Xeon).", "rev-vdW-DF2 single point on a slab, with a search for lower electronic states, 3 runs (64 to 72 atoms): 138 to 354 s each on 16 vCPUs (Intel Xeon).", "r²SCAN+rVV10 single point on a slab, with a search for lower electronic states, 2 runs (64 to 72 atoms): 241 to 367 s each on 16 vCPUs (AMD EPYC).", "optB88-vdW single point on a slab, with a search for lower electronic states, 2 runs (64 to 72 atoms): 152 to 277 s each on 16 vCPUs (AMD EPYC, Intel Xeon).", "RPBE single point on a slab, with a search for lower electronic states, 2 runs (64 to 72 atoms): 124 to 517 s each on 16 vCPUs (AMD EPYC, Intel Xeon).", "rev-vdW-DF2 force constants of an adsorbate by finite differences in the DFT code, 2 runs (72 atoms): 436 to 527 s each on 16 vCPUs (AMD EPYC)."]}